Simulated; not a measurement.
{"formula": "Sm2ZrS5", "space_group": "Pnma", "property": "phonon spectrum", "method": {"name": "harmonic phonons by finite displacements in r²SCAN", "program": "Our DFT code for the forces and phonopy 4.13 for the interpolation, with our own scripts for the force constants and sums", "known_error": "In our tests of r²SCAN on insulators without moments, the highest optical frequency at Γ, without any longitudinal shift, was typically 1.3% from the measured one (91 crystals) and the entropy at 298 K 1.2% (62), with nine in ten within about 6 and 4%, but one soft polar mode was 30% too low."}, "notes": ["The force constants are from frozen waves at 8 distinct wavevectors, on a superlattice that is at least 14 Å across.", "The LO–TO splitting is from Born charges and ε∞ found by perturbation theory in our DFT code with r²SCAN.", "The optical frequencies at Γ are without the shift of the longitudinal modes.", "The sums over the modes are given whether or not the crystal survives to each temperature, and leave out anharmonicity and thermal expansion.", "The sums also lack the part of the 4f electrons that are held in the core.", "An instability between the calculated wavevectors could be missed, as could a weak one to a uniform strain.", "The Debye temperature is that of a Debye spectrum with the same mean frequency, and can lie far from the usual one, which rests on the sound waves.", "The dispersion's lines are in the reciprocal axes of the conventional cell, and run from Γ up to the wave that doubles the primitive cell. A point with * is interpolated, which is least sure for the lowest branches, and can make a real mode imaginary. At ζ = 0 the longitudinal modes have their shift for that direction. Only the lowest and the highest modes are listed, and … stands for the rest.", "Wavevectors q are in the reciprocal axes of the conventional cell.", "Our tests of these vibrations against measurement had no crystal with a partly filled 4f shell in the core.", "The remaining notes are on the crystal's structure and ground state.", "Sm is calculated as trivalent, with its 4f electrons held in the core, so their moment and levels are left out. Its PAW file is pslibrary's, regenerated with an added f projector that was set by agreement with VASP.", "Sm's empty 4f level may really lie below the conduction band, and narrow the gap.", "The gap in r²SCAN is typically 20 to 30% too narrow, by our tests."], "structure": {"cell": {"a": 11.648, "b": 7.893, "c": 7.342}, "sites": [["Sm", "8d", 0.1775, 0.0017, 0.0277], ["Zr", "4c", 0.4929, 0.25, 0.0761], ["S", "4c", 0.207, 0.25, 0.315], ["S", "4c", 0.3171, 0.25, 0.8368], ["S", "4c", 0.4962, 0.25, 0.4462], ["S", "8d", 0.09, 0.036, 0.6622]], "relaxed_in": "r²SCAN", "starting_structure": "a calculated one from the Materials Project"}, "values": {"has_imaginary_modes": false, "highest_frequency_cm-1": 359, "optical_frequencies_at_gamma_cm-1": [62, 62, 72, 73, 77, 80, 82, 85, 88, 92, 94, 96, 99, 101, 102, 107, 113, 114, 116, 120, 121, 127, 131, 133, 135, 137, 139, 142, 150, 150, 158, 160, 165, 166, 170, 178, 180, 181, 189, 191, 194, 208, 208, 209, 210, 210, 216, 216, 217, 219, 220, 222, 222, 222, 228, 229, 230, 235, 236, 239, 246, 249, 250, 252, 253, 255, 261, 264, 268, 268, 269, 277, 278, 280, 292, 299, 299, 299, 303, 305, 306, 311, 311, 315, 319, 327, 328, 331, 336, 342, 343, 344, 350], "highest_longitudinal_frequency_at_gamma_cm-1": 355, "frequencies_at_zone_boundary_cm-1": {"q = (1/2, 0, 0)": [38, 38, 41, 41, 69, 69, 72, 72, 80, 80, 91, 91, 92, 92, 93, 93, 102, 102, 110, 110, 113, 113, 116, 116, 125, 125, 139, 139, 140, 140, 147, 147, 156, 156, 164, 164, 169, 169, 180, 180, 184, 184, 194, 194, 209, 209, 210, 210, 214, 214, 217, 217, 218, 218, 222, 222, 227, 227, 231, 231, 241, 241, 247, 247, 251, 251, 255, 255, 258, 258, 271, 271, 272, 272, 276, 276, 288, 288, 298, 298, 305, 305, 311, 311, 314, 314, 322, 322, 326, 326, 338, 338, 341, 341, 349, 349], "q = (0, 0, 1/2)": [55, 55, 63, 63, 68, 68, 84, 84, 86, 86, 88, 88, 92, 92, 95, 95, 96, 96, 105, 105, 110, 110, 111, 111, 125, 125, 137, 137, 141, 141, 151, 151, 153, 153, 163, 163, 167, 167, 176, 176, 181, 181, 192, 192, 202, 202, 207, 207, 208, 208, 211, 211, 220, 220, 230, 230, 234, 234, 234, 234, 239, 239, 242, 242, 246, 246, 250, 250, 257, 257, 264, 264, 273, 273, 293, 293, 297, 297, 299, 299, 304, 304, 308, 308, 309, 309, 322, 322, 326, 326, 334, 334, 341, 341, 350, 350], "q = (1/2, 1/2, 0)": [56, 56, 56, 56, 69, 69, 69, 69, 92, 92, 92, 92, 102, 102, 102, 102, 110, 110, 110, 110, 116, 116, 116, 116, 130, 130, 130, 130, 142, 142, 142, 142, 148, 148, 148, 148, 173, 173, 173, 173, 183, 183, 183, 183, 213, 213, 213, 213, 216, 216, 216, 216, 225, 225, 225, 225, 232, 232, 232, 232, 241, 241, 241, 241, 250, 250, 250, 250, 265, 265, 265, 265, 277, 277, 277, 277, 284, 284, 284, 284, 310, 310, 310, 310, 317, 317, 317, 317, 330, 330, 330, 330, 353, 353, 353, 353], "q = (0, 1/2, 0)": [59, 59, 62, 62, 68, 68, 75, 75, 81, 81, 92, 92, 100, 100, 106, 106, 108, 108, 110, 110, 112, 112, 118, 118, 130, 130, 135, 135, 136, 136, 146, 146, 146, 146, 152, 152, 172, 172, 173, 173, 179, 179, 188, 188, 211, 211, 213, 213, 216, 216, 219, 219, 222, 222, 223, 223, 228, 228, 236, 236, 241, 241, 242, 242, 248, 248, 252, 252, 263, 263, 268, 268, 277, 277, 277, 277, 278, 278, 288, 288, 310, 310, 311, 311, 315, 315, 321, 321, 325, 325, 333, 333, 350, 350, 358, 358], "q = (0, 1/2, 1/2)": [66, 66, 68, 68, 79, 79, 80, 80, 90, 90, 92, 92, 95, 95, 96, 96, 101, 101, 102, 102, 111, 111, 114, 114, 137, 137, 142, 142, 145, 145, 145, 145, 150, 150, 151, 151, 171, 171, 172, 172, 184, 184, 187, 187, 199, 199, 201, 201, 220, 220, 222, 222, 226, 226, 227, 227, 228, 228, 230, 230, 233, 233, 243, 243, 248, 248, 250, 250, 260, 260, 261, 261, 268, 268, 280, 280, 290, 290, 296, 296, 305, 305, 308, 308, 315, 315, 316, 316, 332, 332, 334, 334, 349, 349, 352, 352], "q = (1/2, 0, 1/2)": [66, 66, 66, 66, 69, 69, 79, 79, 81, 81, 84, 84, 90, 90, 95, 95, 98, 98, 106, 106, 109, 109, 122, 122, 125, 125, 131, 131, 135, 135, 153, 153, 162, 162, 162, 162, 166, 166, 172, 172, 181, 181, 193, 193, 202, 202, 203, 203, 207, 207, 210, 210, 223, 223, 230, 230, 232, 232, 234, 234, 236, 236, 243, 243, 247, 247, 254, 254, 257, 257, 265, 265, 277, 277, 286, 286, 297, 297, 302, 302, 306, 306, 307, 307, 308, 308, 321, 321, 325, 325, 334, 334, 341, 341, 351, 351], "q = (1/2, 1/2, 1/2)": [70, 70, 70, 70, 77, 77, 77, 77, 88, 88, 88, 88, 94, 94, 94, 94, 101, 101, 101, 101, 118, 118, 118, 118, 141, 141, 141, 141, 143, 143, 143, 143, 150, 150, 150, 150, 171, 171, 171, 171, 185, 185, 185, 185, 200, 200, 200, 200, 222, 222, 222, 222, 222, 222, 222, 222, 230, 230, 230, 230, 240, 240, 240, 240, 249, 249, 249, 249, 261, 261, 261, 261, 275, 275, 275, 275, 293, 293, 293, 293, 306, 306, 306, 306, 319, 319, 319, 319, 331, 331, 331, 331, 350, 350, 350, 350]}, "dispersion_cm-1": {"(ζ, 0, 0)": {"ζ = 0": [0, 0, 0, 62, 62, 71, 73, 77, 80, 82, 85, 88, 91, 94, 96, 99, 101, "…", 336, 342, 343, 347, 350], "ζ = 1/4*": [20, 22, 33, 57, 57, 70, 73, 78, 83, 84, 86, 90, 92, 93, 94, "…", 337, 341, 342, 347, 350], "ζ = 1/2": [38, 38, 41, 41, 69, 69, 72, 72, 80, 80, 91, 91, 93, 93, 93, 93, 102, 102, 110, 110, 113, 113, 116, 116, 125, 125, 139, 139, 140, 140, "…", 322, 322, 326, 326, 338, 338, 341, 341, 349, 349]}, "(0, ζ, 0)": {"ζ = 0": [0, 0, 0, 62, 62, 71, 73, 77, 80, 82, 85, 88, 91, 94, 96, 99, 101, "…", 342, 343, 344, 350, 355], "ζ = 1/4*": [32, 33, 57, 64, 69, 72, 73, 78, 80, 81, 83, 85, 94, 100, 101, "…", 336, 337, 351, 353, 358], "ζ = 1/2": [59, 59, 62, 62, 68, 68, 75, 75, 81, 81, 92, 92, 100, 100, 106, 106, 108, 108, 109, 109, 112, 112, 118, 118, 130, 130, 135, 135, 136, 136, "…", 321, 321, 325, 325, 333, 333, 350, 350, 358, 358]}, "(0, 0, ζ)": {"ζ = 0": [0, 0, 0, 62, 62, 71, 73, 77, 82, 82, 85, 88, 91, 94, 96, 99, 101, "…", 336, 342, 344, 349, 353], "ζ = 1/4*": [31, 35, 57, 65, 66, 69, 72, 79, 80, 83, 85, 86, 91, 92, 95, "…", 336, 341, 347, 348, 351], "ζ = 1/2": [55, 55, 63, 63, 68, 68, 84, 84, 86, 86, 88, 88, 91, 91, 95, 95, 96, 96, 105, 105, 110, 110, 111, 111, 125, 125, 137, 137, 141, 141, "…", 322, 322, 326, 326, 334, 334, 341, 341, 350, 350]}}, "density_of_states": {"bin_width_cm-1": 20, "percent_of_modes": [0, 0, 2, 6, 8, 8, 5, 7, 5, 4, 8, 10, 8, 6, 5, 7, 6, 4]}, "mean_frequency_cm-1": 201, "mean_frequency_by_element_cm-1": {"Sm": 109, "Zr": 169, "S": 244}, "debye_temperature_of_the_mean_frequency_K": 386, "widest_gap_cm-1": 0, "zero_point_energy_meV_per_atom": 37.4, "vibrational_free_energy_meV_per_atom": {"50 K": 37, "100 K": 34, "200 K": 18, "298 K": -8, "600 K": -129, "1000 K": -349}, "vibrational_entropy_J_per_K_mol_atoms": {"50 K": 2.5, "100 K": 8.9, "200 K": 20.9, "298 K": 29.6, "600 K": 46.3, "1000 K": 58.8}, "isochoric_heat_capacity_J_per_K_mol_atoms": {"50 K": 5.4, "100 K": 13.4, "200 K": 20.6, "298 K": 22.8, "600 K": 24.4, "1000 K": 24.7}, "isochoric_specific_heat_at_298_K_J_per_g_K": 0.33, "mean_on_site_force_constant_N_per_m": {"Sm": 123, "Zr": 187, "S": 121}, "rms_displacement_along_one_axis_at_298_K_Å": {"Sm": 0.08, "Zr": 0.074, "S": 0.082}, "rms_displacement_along_one_axis_at_0_K_Å": {"Sm": 0.034, "Zr": 0.037, "S": 0.049}, "rms_displacement_by_axis_at_298_K_Å": {"Sm": {"a": 0.084, "b": 0.074, "c": 0.08}, "Zr": {"a": 0.077, "b": 0.074, "c": 0.072}, "S": {"a": 0.086, "b": 0.08, "c": 0.08}}}, "ground_state": {"method": "r²SCAN", "program": "our DFT code", "energy_above_hull_meV_per_atom": 0, "magnetic_order_without_4f_moments": "none"}, "notes_on_the_results": {"notes": ["The zone's boundary is listed only where a wave doubles the cell. The softest mode there has 64% of its kinetic energy on Sm, 24% on S and 12% on Zr, and moves the atoms mostly along c. Sm moves furthest.", "The spectrum has no gap wider than 6 cm⁻¹."]}, "run_times": {"this_property": ["Our DFT code, r²SCAN single point, 120 runs: from 27 s (32 atoms, 64 k-points) to 3.9 min (64 atoms, 32 k-points) on 16 vCPUs, summing to 3.4 h.", "Our DFT code, r²SCAN DFPT permittivity and Born charges with their ground state (32 atoms, 36 k-points, 144-point k-mesh for the field's response in a reduced basis): 10 min on 16 vCPUs (AMD EPYC).", "phonopy, phonon spectrum and thermal properties from given force constants (32 atoms): 7 s on 4 vCPUs (AMD EPYC).", "phonopy, phonon density of states from given force constants (32 atoms): 3 s on 4 vCPUs (AMD EPYC).", "phonopy, phonon dispersion from given force constants (32 atoms): 3 s on 4 vCPUs (AMD EPYC).", "Together these used 57 vCPU-hours."]}}